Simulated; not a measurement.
{"formula": "CeW2Si2C", "space_group": "P4/mmm", "property": "plasma frequency and Fermi velocity", "method": {"name": "r²SCAN", "program": "The DFT code and BoltzTraP2 26.3.1", "known_error": "In our tests on 28 metals, its plasma frequencies missed the measured ones by 13% in the median and were mostly too high, most of all in the magnets Fe and FeSn, at 1.7 and 2.6 times the measured."}, "notes": ["BoltzTraP2 interpolated the bands from 693 irreducible k-points. The sums over the Fermi surface are at 300 K, without spin–orbit coupling. The plasma frequency is Drude's, unscreened. All electrons are taken to have one mean free path λ, which isn't calculated. Correlations that make electrons heavier are left out.", "These are the figures of the magnetic order that is given, and can change much with that order.", "Where Ce's 4f states lie at the Fermi level, their correlation can make the real velocity and plasma frequency far lower.", "The remaining notes are on the crystal's structure and ground state.", "r²SCAN leaves the 4f electron of trivalent Ce at the Fermi level, which can make an insulator a metal. A partly filled 4f shell has several states in r²SCAN, and a calculation can end in one that is up to 0.1 eV per atom above the lowest.", "r²SCAN can give a metal moments that are too large, or that the real one lacks, and can choose the wrong order."], "values": {"plasma_frequency_eV": 2.83, "rms_fermi_velocity_1e5_m_per_s": 3.54, "resistivity_times_mean_free_path_1e-16_ohm_m2": 23.2, "lowest_plasma_frequency_eV": 2.67, "highest_plasma_frequency_eV": 2.9, "resistivity_times_mean_free_path_along_best_axis_1e-16_ohm_m2": 21.6, "resistivity_times_mean_free_path_along_worst_axis_1e-16_ohm_m2": 27.2}, "structure": {"cell": {"a": 4.211, "c": 5.383}, "sites": [["Ce", "1a", 0, 0, 0], ["W", "2e", 0, 0.5, 0.5], ["Si", "2h", 0.5, 0.5, 0.22], ["C", "1b", 0, 0, 0.5]], "relaxed_in": "r²SCAN", "starting_structure": "a calculated one, made by putting other elements into a structure from the Materials Project or the Crystallography Open Database and relaxing it with the learned potential PET-OMat"}, "ground_state": {"method": "r²SCAN", "program": "dft", "energy_above_hull_meV_per_atom": 0, "magnetic_order": "antiferromagnetic"}, "notes_on_the_results": {"notes": ["The plasma frequency is 2.90 eV in the ab plane and 2.67 along c, with a root mean square of 2.83. On their own k-mesh, these sums have 0.39 states per eV and atom at the Fermi level.", "The resistivity times λ is 21.6 × 10⁻¹⁶ Ω m² in the ab plane and 27.2 along c, with a harmonic mean of 23.2."]}, "run_times": {"this_property": ["r²SCAN single point with band energies, 7 runs (12 atoms, 432 k-points, spin-polarised): from 28 s (bands at 273 k-points) to 1.7 min (bands at 320 k-points) on 16 vCPUs (Intel Xeon), summing to 5.1 min.", "BoltzTraP2, band interpolation and Boltzmann transport, 4 runs (12 atoms): from 7 s (18 bands, 273 irreducible k-points) to 15 s (18 bands, 693 irreducible k-points) on 4 vCPUs (AMD EPYC), summing to 38 s.", "Together these used 85 vCPU-minutes."]}}